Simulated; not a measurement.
{"formula": "FeBO3", "space_group": "R-3c", "property": "a magnetic insulator's quasiparticle gap, and each spin's band edges", "method": {"name": "spin-polarised G₀W₀, starting from the crystal as relaxed in r²SCAN+U (U = 2.5 eV on Fe)", "program": "VASP 6.6.1; our DFT code", "settings": {"start": "r²SCAN+U"}, "as_run": ["The shifts are those of like states in PBEsol+U, at the edges' k-points and others near them in energy. They are found in a fixed potential, so any reordering of the d orbitals is left out."], "by_quantity": ["band gap, least direct gap: G₀W₀ from r²SCAN+U", "band gap: G₀W₀ from r²SCAN+U with spin–orbit coupling"], "spin_orbit_shift_from": {"band gap": "PBEsol+U"}, "in_general": "One step of many-body perturbation theory corrects each spin's band edges, in the ground state's magnetic order. Multiplets and phonons are left out, as is spin–orbit coupling unless named. Against 15 magnets' measured, mostly optical gaps, G₀W₀ from r²SCAN missed by 0.35 eV on average. From HSE06 it was near for Mn²⁺, and otherwise 0.8–1.8 eV too wide. In one more, nearly gapless in r²SCAN, both were far too narrow. VASP calculates every self-energy. Our own scripts extrapolate its results in mesh and basis, carry the basis's effect from state to state by a fit, interpolate between k-points, and add spin–orbit shifts from r²SCAN+U, or else PBEsol+U.", "caveats": ["In tests on several magnets, a second GW code with other pseudopotentials gave gaps up to 0.6 eV wider or narrower, which the stated numerical error doesn't cover.", "Iron's U was chosen here to suit measured enthalpies, one measured voltage and the measured band gap of Fe₂O₃."]}, "notes": ["G₀W₀ from r²SCAN+U, by VASP, on its structure and magnetic order from r²SCAN+U, with the screening's full dependence on frequency and without spin–orbit coupling or phonons. The start has a U of 2.5 eV on Fe, on which the result depends. G₀W₀'s self-energy takes that term's place."], "values": {"band_gap_by_G₀W₀_from_r²SCAN+U_in_eV": 4.26, "least_direct_gap_within_one_spin_by_G₀W₀_from_r²SCAN+U_in_eV": 4.26, "splitting_of_the_conduction_edge_between_the_spins_by_G₀W₀_from_r²SCAN+U_in_eV": 0, "splitting_of_the_valence_edge_between_the_spins_by_G₀W₀_from_r²SCAN+U_in_eV": 0, "edges_in_opposite_spins_by_G₀W₀_from_r²SCAN+U": false, "band_gap_of_the_r²SCAN+U_run_from_which_G₀W₀_starts_in_eV": 2.68, "margin_from_the_conduction_edge_up_to_the_lowest_empty_d_level_by_G₀W₀_from_r²SCAN+U_in_eV": 0, "band_gap_by_G₀W₀_from_r²SCAN+U_with_spin–orbit_coupling_in_eV": 4.25, "splitting_of_the_conduction_edge_between_the_spins_by_G₀W₀_from_r²SCAN+U_with_spin–orbit_coupling_in_eV": 0, "margin_from_the_conduction_edge_up_to_the_lowest_empty_d_level_by_G₀W₀_from_r²SCAN+U_with_spin–orbit_coupling_in_eV": 0}, "structure": {"cell": {"a": 4.633, "c": 14.535}, "sites": [["Fe", "6b", 0, 0, 0], ["B", "6a", 0, 0, 0.25], ["O", "18e", 0.2972, 0, 0.25]], "relaxed_in": "r²SCAN+U (U = 2.5 eV on Fe)", "starting_structure": "a measured one from the Crystallography Open Database"}, "notes_on_the_results": {"notes": ["Band gap by G₀W₀: 4.26 eV, direct, at the zone-boundary point k = (0.5, 0, 0.5). Other k-points, in another valley or along a flat band, lie so near an edge in energy that whether the gap is direct is too close to tell. Here k is in the reciprocal axes of the conventional cell.", "By their charge within the atoms' spheres, the states at the top are 72% O p and 11% Fe d, and those at the bottom 84% Fe d. In these runs r²SCAN+U's own gap is 2.68 eV. The electrons' permittivity ε∞, in the RPA on r²SCAN+U's orbitals, is 4.3 on the finest mesh, and 4.6 on the one before. The quasiparticles' weights Z are 0.74 at the top and 0.66 at the bottom.", "Convergence: meshes of 8 and 16 k-points, with the screening and the empty bands cut off at 100 eV, put the two edge states 4.31 eV apart. Extrapolating the mesh changes that by +0.01 eV, and extrapolating the basis by −0.06 eV. These steps are numerical, and only their sum is G₀W₀'s gap. The basis's effect was found on a coarse mesh, with cutoffs of up to 400 eV, and carried to these states by a fit on their orbitals. The gap's numerical error is about ±0.08 eV, mostly from the basis.", "With spin–orbit coupling and the spins along c, the gap is 4.25 eV. The shifts are those of like states in PBEsol+U, at the edges' k-points and others near them in energy. They are found in a fixed potential, so any reordering of the d orbitals is left out. Self-consistent r²SCAN+U was tried first, but didn't finish, or didn't reach this state or find its like levels."], "on_the_method": {"caveats": ["The gap's numerical error is about ±0.08 eV, mostly from the basis."], "uncertainty_of_the_calculation": {"band gap": "0.08 eV"}}}, "run_times": {"this_calculation": ["Our DFT code, r²SCAN+U single point with band energies (10 atoms, 448 k-points, bands at 2 k-points, spin-polarised): 33 s on 4 vCPUs (Intel Xeon)."]}}